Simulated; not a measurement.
{"step": "Cu(acac)2* + H* → Cu(acac)* + Hacac*", "abbreviations": {"Hacac": "acetylacetone (enol), C5H8O2", "acac": "acetylacetonate, C5H7O2"}, "face": "η₂-CuAl(001)", "about": "Part of a network of reactions for the thermal atomic layer deposition of CuAl on itself. The slab was cut from the crystal at rev-vdW-DF2's lattice (a = 12.064, b = 4.085, c = 6.914 Å), and is 11.3 Å thick, with its lowest 70% of atoms held and Al and Cu outermost. That cell is monoclinic, with β = 124.9°. In rev-vdW-DF2 it had the lowest surface energy of 43 endings of 6 low-index faces that aren't polar, each in its smallest cell, at chemical potentials midway between those of the film's equilibria with its two neighbouring solids. In rev-vdW-DF2's tests of this slab with Cl, CO and an adatom, a finer k-mesh than the energies' moved an energy of adsorption by up to 0.02 eV (1.6%), a wider cell (where the site was the same) by 0.01 eV (1.1%), and more held layers by 0.05 eV (3.6%), where the percentages are of those energies' mean size. The film is taken to be this form of the crystal, though it may grow in another, or be amorphous.", "method": "Plane-wave PAW DFT in our DFT code. rev-vdW-DF2 made the structures and vibrations, from starts that learned potentials proposed, and r²SCAN+rVV10, optB88-vdW and RPBE are single points on those structures. optB88-vdW is close kin to rev-vdW-DF2, so their agreement shows little, and RPBE has no dispersion, so it binds large fragments too weakly. A star marks what is adsorbed. Each fragment is alone in its cell on a clean face, where a film that grows is crowded and rough. Energies are electronic, with no zero-point energy unless they say so. The slab is Al72Cu66, with its lowest 96 atoms held, in a cell of 1.48 nm² by 30 Å, with a dipole correction. Its k-mesh is 2×2 shifted for structures and 3×3 shifted for energies, which are extrapolated from a Gaussian smearing of 0.2 eV. Each energy had a search for lower electronic states. rev-vdW-DF2's also tested for a magnet, and the other methods have spin only where it found one. Wavenumbers are with the slab held still, so by the reduced mass the stretch of a bond to one of its atoms is too low, by up to about half where that atom is much the lighter. Reactants and products are each at their lowest found, and apart, from runs that aren't among those timed here. For a metal complex that any cycle doses, a whole silane, H2, O2, O3 and N2O, that is only among the forms in which it lands from the gas. Atoms count as bonded within 1.22 times the sum of their covalent radii plus 0.1 Å, and hollows of different stacking aren't told apart.", "search": "The learned potential PET-MAD began 64 scans, and refined the lowest. Another learned potential climbed from 32 copies of the lowest tops. DFT tried 2 of the lowest paths, and a lower one may exist. Moves between sites and conformers are taken to be faster than the step. One calculator jumped between all these structures, which is the likely cause of any warning on its trajectory's energy.", "known_errors": ["Against 15 barriers of small molecules on Ru, Rh, Ir and NiAl, derived from measurements (three are those of functionals that match molecular beams, one of them RPBE), the mean absolute error was 0.41 eV (46% of the mean size) in rev-vdW-DF2, 0.50 (55%) in r²SCAN+rVV10, 0.35 (39%) in optB88-vdW and 0.16 (18%) in RPBE. On average rev-vdW-DF2 put the 7 from the gas 0.56 eV (77%) too low, the 5 splittings on the surface 0.29 eV (31%) too low and the 3 recombinations 0.28 eV (22%) too high. In rev-vdW-DF2, 29 differences between them of over 0.2 eV (0.87 on average) were 58% off, and 86% had the right sign. So rev-vdW-DF2 missed our pass mark (0.2 eV and 25%, with differences under 50% off and 85% right in sign). RPBE met it. Trends between faces are barely tested. No measured case had a halogen, a precursor or a large ligand, or was on Mo or a silicide.", "In all 26 whole reactions that were checked against tabulated enthalpies (of metal halides, carbonyls and RuO₄), all four methods put the way from the gaseous precursor to the film too far uphill, by a mean 1.6 to 1.9 eV a molecule (47% to 57% of the mean size). Their spread doesn't show this error, and how it's shared among the steps is unknown.", "A random 162 steps were searched again on PET-MAD alone, about three times as hard and from another seed. In rev-vdW-DF2 its top was over 0.1 eV lower (about 14% of a typical barrier) in 24, and that much higher in 11. Only 10 of the lower ones were converged saddles that lead to the products, and those were at most 0.5 eV lower.", "As a test of the program alone, VASP made r²SCAN+rVV10 single points on the same structures for 1099 steps of smaller fragments without spin. Its barriers differed from our DFT code's by a mean 0.004 eV (0.6% of their mean size), and by at most 0.03."], "outcome": "On the lowest proposed path DFT couldn't converge this step's saddle, so the barrier is only an estimate, which may be too high or too low. The top is no stationary point: DFT relaxed it with its reacting coordinates held where PET-MAD's path was highest, and with springs on any other bond within the adsorbate that was about to part. ", "reaction_energy_eV": {"rev-vdW-DF2": -0.94, "r²SCAN+rVV10": -0.79, "optB88-vdW": -0.91, "RPBE": -0.43, "range": "0.51 eV, 66% of their mean size (0.15 eV without RPBE)", "signs": "agree"}, "in_rev-vdW-DF2": {"apart": {"Cu(acac)2*": "Cu to 3 Al and 2 Cu; O to 1 Al (×3)", "H*": "H to 1 Al", "Cu(acac)*": "Cu to 3 Al and 2 Cu; C to 1 Al; O to 1 Al (×2)", "Hacac*": "O to 1 Al (×2); C to 1 Al"}, "at_the_top": {"bonds_to_the_slab_Å": {"Cu1–Al(s)": [2.41, 2.64, 2.81], "Cu1–Cu(s)": [2.42, 2.54], "O7–Al(s)": [2.14], "O15–Al(s)": [1.86], "O21–Al(s)": [1.88], "O29–Al(s)": [1.85]}, "own_bonds_Å": {"C2–C6": 1.48, "C6–O7": 1.35, "C6–C8": 1.38, "C8–C10": 1.41, "C10–C11": 1.49, "C10–O15": 1.3, "C16–C20": 1.49, "Cu1–O21": 2.09, "C20–O21": 1.33, "C20–C22": 1.39, "C22–C24": 1.4, "C24–C25": 1.49, "Cu1–O29": 2.21, "C24–O29": 1.31, "O7–H30": 1.18}, "bader_charge_e": -2.27, "bader_charges_e": {"Cu1": -0.1, "C2": 0.02, "C6": 0.53, "O7": -1.21, "C8": -0.03, "C10": 0.69, "C11": 0.01, "O15": -1.32, "C16": 0.02, "C20": 0.61, "O21": -1.33, "C22": -0.03, "C24": 0.66, "C25": 0.01, "O29": -1.34}, "work_function_eV": {"clean": 4.1, "with_it": 3.07}, "d_band_centre_of_the_bonded_atoms_when_clean_eV": -3.66, "largest_move_of_a_slab_atom_Å": 0.49, "wavenumbers_cm-1": "857i 35 43 46 51 67 84 93 108 113 116 119 131 139 149 153 173 184 193 194 214 221 227 244 275 321 378 389 424 425 452 466 479 504 581 583 615 640 700 789 801 894 903 922 926 985 987 990 995 998 1000 1004 1006 1103 1152 1156 1242 1285 1309 1322 1338 1341 1344 1350 1357 1369 1398 1401 1404 1405 1419 1421 1443 1449 1513 1539 2833 2868 2890 2899 2946 2949 2960 2968 3037 3038 3039 3039 3097 3100"}}, "notes": ["Whatever has over nine atoms other than H is in a wider cell than the rest. Each energy is taken against its own cell's clean slab."], "run_times": ["a search for a fragment's poses with the learned potential PET-MAD (167 atoms): 2,694 s on 16 vCPUs (AMD EPYC).", "a search for a step's saddles with the learned potential PET-MAD (168 atoms): 8,567 s on 16 vCPUs (AMD EPYC).", "rev-vdW-DF2 search for a saddle and its ends in our DFT code, with the learned potential PET-MAD choosing the steps, 2 runs (168 atoms): 2,937 to 11,824 s each on 16 vCPUs (AMD EPYC, Intel Xeon).", "rev-vdW-DF2 relaxation of a slab in our DFT code (138 atoms): 83 s on 16 vCPUs (AMD EPYC).", "rev-vdW-DF2 single point on a slab in our DFT code, with a search for lower electronic states, 3 runs (138 to 168 atoms): 58 to 2,650 s each on 16 vCPUs (AMD EPYC, Intel Xeon).", "r²SCAN+rVV10 single point on a slab in our DFT code, with a search for lower electronic states, 2 runs (138 to 168 atoms): 311 to 414 s each on 16 vCPUs (AMD EPYC).", "optB88-vdW single point on a slab in our DFT code, with a search for lower electronic states, 2 runs (138 to 168 atoms): 165 to 238 s each on 16 vCPUs (Intel Xeon).", "RPBE single point on a slab in our DFT code, with a search for lower electronic states, 2 runs (138 to 168 atoms): 123 to 166 s each on 16 vCPUs (AMD EPYC, Intel Xeon).", "searches for saddles and their ends with a learned potential, and not DFT (168 atoms): 17 s on one shared H100.", "rev-vdW-DF2 force constants of an adsorbate by finite differences in our DFT code, 5 runs (168 atoms): 1,710 to 3,607 s each on 16 vCPUs (AMD EPYC, Intel Xeon)."]}